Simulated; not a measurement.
{"series": "Responses to fields and strains: Al0.83Sc0.17N with 1 X on cation sites, in a cell of 48 formula units, stress-free", "what_changes": "the element X", "about": "These values are gathered from the members' own records, and the series may have further members that aren't given here. A pair of members is compared in the methods that have both. The methods disagree on it if two put it in opposite orders, each by more than any stated margin, and it's otherwise too close to tell if one is within that margin. Signs are counted likewise. A percentage is null where the mean size is within the margin. Agreement between methods doesn't show that they're right.", "quantities": [{"quantity": "the wurtzite phase's static permittivity along c", "methods_and_checks": ["DFT, for one domain at 0 K, from structures that the learned potential PET-MAD proposed. Each functional has its own relaxations. Against measurements, the static permittivity of stress-free cells in r²SCAN+rVV10 had errors of −35 to +15% (9 values) in AlN and its alloys."], "members": [{"member": "Y", "r²SCAN+rVV10": 11.01, "r²SCAN": 11.03, "PBEsol": 11.77, "LDA": 11.52, "HSE06": 10.94}, {"member": "La", "r²SCAN+rVV10": 11.33, "r²SCAN": 11.35, "PBEsol": 12.1, "LDA": 11.87, "HSE06": 11.2}, {"member": "Lu", "r²SCAN+rVV10": 10.96, "r²SCAN": 10.98, "PBEsol": 11.71, "LDA": 11.47, "HSE06": 10.88}, {"member": "Gd", "r²SCAN+rVV10": 11.02, "r²SCAN": 11.05, "PBEsol": 11.78, "LDA": 11.53, "HSE06": 10.95}, {"member": "In", "r²SCAN+rVV10": 10.85, "r²SCAN": 10.88, "PBEsol": 11.57, "LDA": 11.32, "HSE06": 10.77}], "agreement": {"margin": 0.05, "all methods": {"on_each_member's_sign": {"agree": 5, "disagree": 0}, "on_each_pair's_order": {"agree": 8, "disagree": 0, "too_close_to_tell": 2}}, "r²SCAN against r²SCAN+rVV10": {"on_each_member's_sign": {"agree": 5, "disagree": 0}, "on_each_pair's_order": {"agree": 8, "disagree": 0, "too_close_to_tell": 2}, "mean_difference": 0.024, "mean_absolute_difference_as_percent_of_the_mean_size": 0.2, "mean_absolute_difference_in_changes_between_members_as_percent_of_their_mean_size": 2.9}, "PBEsol against r²SCAN+rVV10": {"on_each_member's_sign": {"agree": 5, "disagree": 0}, "on_each_pair's_order": {"agree": 8, "disagree": 0, "too_close_to_tell": 2}, "mean_difference": 0.752, "mean_absolute_difference_as_percent_of_the_mean_size": 6.8, "mean_absolute_difference_in_changes_between_members_as_percent_of_their_mean_size": 10.8}, "LDA against r²SCAN+rVV10": {"on_each_member's_sign": {"agree": 5, "disagree": 0}, "on_each_pair's_order": {"agree": 8, "disagree": 0, "too_close_to_tell": 2}, "mean_difference": 0.508, "mean_absolute_difference_as_percent_of_the_mean_size": 4.6, "mean_absolute_difference_in_changes_between_members_as_percent_of_their_mean_size": 13.7}, "HSE06 against r²SCAN+rVV10": {"on_each_member's_sign": {"agree": 5, "disagree": 0}, "on_each_pair's_order": {"agree": 8, "disagree": 0, "too_close_to_tell": 2}, "mean_difference": -0.086, "mean_absolute_difference_as_percent_of_the_mean_size": 0.8, "mean_absolute_difference_in_changes_between_members_as_percent_of_their_mean_size": 12.7}}}, {"quantity": "the wurtzite phase's e33, in C/m²", "methods_and_checks": ["DFT, for one domain at 0 K, from structures that the learned potential PET-MAD proposed. Each functional has its own relaxations. Against measurements, the constants e of stress-free cells in r²SCAN+rVV10 had errors of −13 to +24% (14 values) in AlN and its alloys."], "members": [{"member": "Y", "r²SCAN+rVV10": 1.95, "r²SCAN": 1.88, "PBEsol": 2.04, "LDA": 2.14, "HSE06": 1.97}, {"member": "La", "r²SCAN+rVV10": 1.96, "r²SCAN": 1.89, "PBEsol": 2.05, "LDA": 2.16, "HSE06": 1.96}, {"member": "Lu", "r²SCAN+rVV10": 1.95, "r²SCAN": 1.88, "PBEsol": 2.04, "LDA": 2.14, "HSE06": 1.97}, {"member": "Gd", "r²SCAN+rVV10": 1.93, "r²SCAN": 1.86, "PBEsol": 2.02, "LDA": 2.12, "HSE06": 1.95}, {"member": "In", "r²SCAN+rVV10": 1.89, "r²SCAN": 1.83, "PBEsol": 1.97, "LDA": 2.06, "HSE06": 1.91}], "agreement": {"margin": 0.015, "all methods": {"on_each_member's_sign": {"agree": 5, "disagree": 0}, "on_each_pair's_order": {"agree": 6, "disagree": 0, "too_close_to_tell": 4}}, "r²SCAN against r²SCAN+rVV10": {"on_each_member's_sign": {"agree": 5, "disagree": 0}, "on_each_pair's_order": {"agree": 7, "disagree": 0, "too_close_to_tell": 3}, "mean_difference": -0.068, "mean_absolute_difference_as_percent_of_the_mean_size": 3.5, "mean_absolute_difference_in_changes_between_members_as_percent_of_their_mean_size": 12.5}, "PBEsol against r²SCAN+rVV10": {"on_each_member's_sign": {"agree": 5, "disagree": 0}, "on_each_pair's_order": {"agree": 7, "disagree": 0, "too_close_to_tell": 3}, "mean_difference": 0.088, "mean_absolute_difference_as_percent_of_the_mean_size": 4.5, "mean_absolute_difference_in_changes_between_members_as_percent_of_their_mean_size": 12.5}, "LDA against r²SCAN+rVV10": {"on_each_member's_sign": {"agree": 5, "disagree": 0}, "on_each_pair's_order": {"agree": 7, "disagree": 0, "too_close_to_tell": 3}, "mean_difference": 0.188, "mean_absolute_difference_as_percent_of_the_mean_size": 9.7, "mean_absolute_difference_in_changes_between_members_as_percent_of_their_mean_size": 37.5}, "HSE06 against r²SCAN+rVV10": {"on_each_member's_sign": {"agree": 5, "disagree": 0}, "on_each_pair's_order": {"agree": 6, "disagree": 0, "too_close_to_tell": 4}, "mean_difference": 0.016, "mean_absolute_difference_as_percent_of_the_mean_size": 0.8, "mean_absolute_difference_in_changes_between_members_as_percent_of_their_mean_size": 25.0}}}, {"quantity": "the wurtzite phase's d33 with its plane clamped, in pm/V", "methods_and_checks": ["DFT, for one domain at 0 K, from structures that the learned potential PET-MAD proposed. Each functional has its own relaxations. Against measurements, the constants d of stress-free cells in r²SCAN+rVV10 had errors of −22 to +28% (9 values) in AlN and its alloys."], "members": [{"member": "Y", "r²SCAN+rVV10": 6.97, "r²SCAN": 6.71, "PBEsol": 8.01, "LDA": 8.13, "HSE06": 7.11}, {"member": "La", "r²SCAN+rVV10": 6.99, "r²SCAN": 6.7, "PBEsol": 8.03, "LDA": 8.2, "HSE06": 7.05}, {"member": "Lu", "r²SCAN+rVV10": 6.96, "r²SCAN": 6.69, "PBEsol": 7.99, "LDA": 8.12, "HSE06": 7.09}, {"member": "Gd", "r²SCAN+rVV10": 6.86, "r²SCAN": 6.6, "PBEsol": 7.89, "LDA": 8.01, "HSE06": 6.99}, {"member": "In", "r²SCAN+rVV10": 6.54, "r²SCAN": 6.3, "PBEsol": 7.44, "LDA": 7.53, "HSE06": 6.66}], "agreement": {"margin": 0.05, "all methods": {"on_each_member's_sign": {"agree": 5, "disagree": 0}, "on_each_pair's_order": {"agree": 7, "disagree": 1, "too_close_to_tell": 2}}, "r²SCAN against r²SCAN+rVV10": {"on_each_member's_sign": {"agree": 5, "disagree": 0}, "on_each_pair's_order": {"agree": 7, "disagree": 0, "too_close_to_tell": 3}, "mean_difference": -0.264, "mean_absolute_difference_as_percent_of_the_mean_size": 3.8, "mean_absolute_difference_in_changes_between_members_as_percent_of_their_mean_size": 10.9}, "PBEsol against r²SCAN+rVV10": {"on_each_member's_sign": {"agree": 5, "disagree": 0}, "on_each_pair's_order": {"agree": 7, "disagree": 0, "too_close_to_tell": 3}, "mean_difference": 1.01, "mean_absolute_difference_as_percent_of_the_mean_size": 14.7, "mean_absolute_difference_in_changes_between_members_as_percent_of_their_mean_size": 28.7}, "LDA against r²SCAN+rVV10": {"on_each_member's_sign": {"agree": 5, "disagree": 0}, "on_each_pair's_order": {"agree": 7, "disagree": 0, "too_close_to_tell": 3}, "mean_difference": 1.13, "mean_absolute_difference_as_percent_of_the_mean_size": 16.5, "mean_absolute_difference_in_changes_between_members_as_percent_of_their_mean_size": 44.6}, "HSE06 against r²SCAN+rVV10": {"on_each_member's_sign": {"agree": 5, "disagree": 0}, "on_each_pair's_order": {"agree": 7, "disagree": 0, "too_close_to_tell": 3}, "mean_difference": 0.116, "mean_absolute_difference_as_percent_of_the_mean_size": 1.7, "mean_absolute_difference_in_changes_between_members_as_percent_of_their_mean_size": 16.8}}}, {"quantity": "the wurtzite phase's thickness coupling kt², in %", "methods_and_checks": ["DFT, for one domain at 0 K, from structures that the learned potential PET-MAD proposed. Each functional has its own relaxations. Against measurements, the coupling of stress-free cells in r²SCAN+rVV10 had errors of −4 to +94% (7 values) in AlN and its alloys."], "members": [{"member": "Y", "r²SCAN+rVV10": 12.2, "r²SCAN": 11.5, "PBEsol": 13.6, "LDA": 14.6, "HSE06": 12.6}, {"member": "La", "r²SCAN+rVV10": 12.0, "r²SCAN": 11.2, "PBEsol": 13.3, "LDA": 14.4, "HSE06": 12.2}, {"member": "Lu", "r²SCAN+rVV10": 12.3, "r²SCAN": 11.5, "PBEsol": 13.6, "LDA": 14.6, "HSE06": 12.6}, {"member": "Gd", "r²SCAN+rVV10": 11.9, "r²SCAN": 11.2, "PBEsol": 13.3, "LDA": 14.3, "HSE06": 12.3}, {"member": "In", "r²SCAN+rVV10": 11.4, "r²SCAN": 10.7, "PBEsol": 12.5, "LDA": 13.4, "HSE06": 11.8}], "agreement": {"margin": 0.15, "all methods": {"on_each_member's_sign": {"agree": 5, "disagree": 0}, "on_each_pair's_order": {"agree": 8, "disagree": 0, "too_close_to_tell": 2}}, "r²SCAN against r²SCAN+rVV10": {"on_each_member's_sign": {"agree": 5, "disagree": 0}, "on_each_pair's_order": {"agree": 8, "disagree": 0, "too_close_to_tell": 2}, "mean_difference": -0.74, "mean_absolute_difference_as_percent_of_the_mean_size": 6.2, "mean_absolute_difference_in_changes_between_members_as_percent_of_their_mean_size": 14.3}, "PBEsol against r²SCAN+rVV10": {"on_each_member's_sign": {"agree": 5, "disagree": 0}, "on_each_pair's_order": {"agree": 8, "disagree": 0, "too_close_to_tell": 2}, "mean_difference": 1.3, "mean_absolute_difference_as_percent_of_the_mean_size": 10.9, "mean_absolute_difference_in_changes_between_members_as_percent_of_their_mean_size": 33.3}, "LDA against r²SCAN+rVV10": {"on_each_member's_sign": {"agree": 5, "disagree": 0}, "on_each_pair's_order": {"agree": 8, "disagree": 0, "too_close_to_tell": 2}, "mean_difference": 2.3, "mean_absolute_difference_as_percent_of_the_mean_size": 19.2, "mean_absolute_difference_in_changes_between_members_as_percent_of_their_mean_size": 42.9}, "HSE06 against r²SCAN+rVV10": {"on_each_member's_sign": {"agree": 5, "disagree": 0}, "on_each_pair's_order": {"agree": 8, "disagree": 0, "too_close_to_tell": 2}, "mean_difference": 0.34, "mean_absolute_difference_as_percent_of_the_mean_size": 2.8, "mean_absolute_difference_in_changes_between_members_as_percent_of_their_mean_size": 23.8}}}, {"quantity": "the wurtzite phase's C33, in GPa", "methods_and_checks": ["DFT, for one domain at 0 K, from structures that the learned potential PET-MAD proposed. Each functional has its own relaxations. Against measurements, the stiffness of stress-free cells in r²SCAN+rVV10 had errors of −16 to +14% (19 values) in AlN and its alloys."], "members": [{"member": "Y", "r²SCAN+rVV10": 280.0, "r²SCAN": 281.0, "PBEsol": 255.0, "LDA": 263.0, "HSE06": 277.0}, {"member": "La", "r²SCAN+rVV10": 280.0, "r²SCAN": 281.0, "PBEsol": 255.0, "LDA": 263.0, "HSE06": 278.0}, {"member": "Lu", "r²SCAN+rVV10": 280.0, "r²SCAN": 281.0, "PBEsol": 255.0, "LDA": 264.0, "HSE06": 278.0}, {"member": "Gd", "r²SCAN+rVV10": 281.0, "r²SCAN": 282.0, "PBEsol": 256.0, "LDA": 265.0, "HSE06": 279.0}, {"member": "In", "r²SCAN+rVV10": 289.0, "r²SCAN": 290.0, "PBEsol": 265.0, "LDA": 274.0, "HSE06": 287.0}], "agreement": {"margin": 1.5, "all methods": {"on_each_member's_sign": {"agree": 5, "disagree": 0}, "on_each_pair's_order": {"agree": 4, "disagree": 0, "too_close_to_tell": 6}}, "r²SCAN against r²SCAN+rVV10": {"on_each_member's_sign": {"agree": 5, "disagree": 0}, "on_each_pair's_order": {"agree": 4, "disagree": 0, "too_close_to_tell": 6}, "mean_difference": 1.0, "mean_absolute_difference_as_percent_of_the_mean_size": 0.4, "mean_absolute_difference_in_changes_between_members_as_percent_of_their_mean_size": 0.0}, "PBEsol against r²SCAN+rVV10": {"on_each_member's_sign": {"agree": 5, "disagree": 0}, "on_each_pair's_order": {"agree": 4, "disagree": 0, "too_close_to_tell": 6}, "mean_difference": -24.8, "mean_absolute_difference_as_percent_of_the_mean_size": 8.8, "mean_absolute_difference_in_changes_between_members_as_percent_of_their_mean_size": 10.5}, "LDA against r²SCAN+rVV10": {"on_each_member's_sign": {"agree": 5, "disagree": 0}, "on_each_pair's_order": {"agree": 4, "disagree": 0, "too_close_to_tell": 6}, "mean_difference": -16.2, "mean_absolute_difference_as_percent_of_the_mean_size": 5.7, "mean_absolute_difference_in_changes_between_members_as_percent_of_their_mean_size": 26.3}, "HSE06 against r²SCAN+rVV10": {"on_each_member's_sign": {"agree": 5, "disagree": 0}, "on_each_pair's_order": {"agree": 4, "disagree": 0, "too_close_to_tell": 6}, "mean_difference": -2.2, "mean_absolute_difference_as_percent_of_the_mean_size": 0.8, "mean_absolute_difference_in_changes_between_members_as_percent_of_their_mean_size": 10.5}}}]}